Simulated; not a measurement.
{"material": "amorphous Ti₃₁La₂₈Zr₂₄W₁₇ oxide", "family": "optical oxide films and glasses", "design": {"base": "Ti", "second": "La", "second_percent": 28, "third": "Zr", "third_percent": 24, "fourth": "W", "fourth_percent": 17}, "nominal_atomic_percent": {"La": 9.24, "O": 67.0, "Ti": 10.23, "W": 5.61, "Zr": 7.92}, "method": "One cell of this glass, which learned potentials quenched from the melt and DFT then relaxed. One cell's values scatter about the glass's. Springs kept the hot anions from pairing. So fast a quench leaves more disorder than a real glass has, and the composition may really crystallise or unmix. VASP then calculated the cells in r²SCAN+rVV10 at one k-point, without spin. A cell counts as relaxed if no force is over 0.15 eV/Å. A learned potential proposes how the ions follow a strain or a field, and directions in which it slides are pinned. That can leave one cell's modulus a fifth too high. The moduli are Voigt's averages, an upper bound. Neighbours are counted within 1.32 times the cation's usual distance to its three nearest anions, and their means are over the cations. The mean bond length averages each kind of bond's median. The formation energy is from the elements' crystals and molecules, whose runs had their own cutoff and k-meshes, with no correction. The electrons' responses are plain r²SCAN's. The spectrum is of independent electrons on a finer mesh, with the empty bands raised by HSE06's shift. Tauc's line is fitted where α is 30,000 to 200,000 per cm, and no gap is given where it ends well below the cells' lowest transitions. The index is at 633 nm, from ε∞ in a finite field, with that spectrum's dispersion.", "check_against_measurements": {"summary": "Against measurements on dense films and bulk glasses of oxides and oxynitrides, this method's mean error, and its root-mean-square error in a change, were: density 1% low and 5% (45 cases); Young's modulus 18% low and 21% (29 cases); index 1% high and 3% (34 cases); dielectric constant κ 3% low and 37% (76 cases); Tauc gap 13% low and 23% (31 cases, and 1 with no value). Over amorphous materials of all sorts, they were 1% high and 2% for 50 bond lengths, and 1% high and 13% for 53 coordination numbers. No formation energy or thermal conductivity was compared.", "properties": {"density": {"bar": "met", "least_change_taken_as_resolved": "12%"}, "Young's modulus": {"bar": "missed, with an error in a change of 21% (23% among films), against a bar of 11% and 64% for predicting no change", "least_change_taken_as_resolved": "26%"}, "refractive index": {"bar": "missed, with an error in a change of 4.1% among films, against a bar of 3.5% and 19% for predicting no change", "least_change_taken_as_resolved": "7%"}, "dielectric constant κ": {"bar": "missed, with an error in a change of 37% (45% among films), against a bar of 15% and 90% for predicting no change", "least_change_taken_as_resolved": "57%"}, "Tauc gap": {"bar": "missed, with an error in a change of 23%, against a bar of 9% and 39% for predicting no change", "least_change_taken_as_resolved": "26%"}, "mean bond length": {"bar": "missed, with an error in a change of 2.7% among films, against a bar of 2% and 22% for predicting no change", "least_change_taken_as_resolved": "4%"}, "mean coordination number": {"bar": "missed, with an error in a change of 13% (15% among films), against a bar of 10% and 69% for predicting no change", "least_change_taken_as_resolved": "17%"}}}, "atoms_in_the_cell": {"La": 10, "O": 69, "Ti": 10, "W": 6, "Zr": 8}, "density_g_per_cm3": 5.615, "youngs_modulus_gpa": 82.268, "mean_coordination": 6.382, "mean_bond_length_angstrom": 2.186, "formation_energy_ev_per_atom": -3.325, "static_dielectric_constant": 21.287, "refractive_index": 2.129, "tauc_gap_ev": 4.305, "bulk_modulus_gpa": 84.456, "shear_modulus_gpa": 30.751, "electronic_dielectric_constant": 4.339, "hse06_gap_between_levels_at_gamma_ev": 4.307, "failures": [], "structure_from_the_learned_potential": {"cubic_cell_side_angstrom": 11.285, "positions_angstrom": {"La": [[0.6, 1.786, 3.648], [2.16, 5.789, 2.806], [0.883, 10.216, 1.274], [6.715, 5.218, 6.682], [2.642, 3.635, 6.663], [8.294, 10.705, 8.542], [0.87, 8.74, 8.397], [11.032, 2.189, 9.609], [3.32, 11.101, 6.444], [7.567, 4.581, 10.534]], "O": [[6.305, 9.86, 9.572], [2.854, 3.935, 4.038], [4.142, 0.948, 9.953], [7.451, 2.094, 3.396], [4.179, 5.282, 6.258], [7.698, 7.702, 2.715], [7.836, 11.127, 1.914], [4.516, 7.981, 10.195], [2.766, 1.609, 2.392], [2.819, 1.677, 5.143], [9.496, 6.249, 0.168], [0.697, 10.394, 3.704], [5.813, 7.34, 5.396], [10.084, 9.664, 7.027], [3.293, 6.271, 0.795], [7.76, 2.793, 6.194], [10.783, 0.53, 5.436], [6.577, 6.6, 10.969], [4.452, 2.214, 7.531], [5.656, 9.184, 0.93], [6.336, 3.818, 8.591], [8.613, 8.649, 9.957], [0.167, 4.076, 2.856], [8.331, 4.519, 1.867], [9.497, 8.986, 1.423], [0.374, 4.541, 7.248], [3.381, 5.018, 9.422], [5.249, 0.61, 3.555], [9.174, 5.492, 6.43], [10.014, 2.885, 0.354], [9.462, 4.064, 8.998], [3.063, 10.091, 9.067], [9.407, 0.431, 10.572], [0.046, 8.539, 10.854], [6.527, 9.59, 4.033], [1.889, 1.639, 8.15], [3.169, 10.009, 1.021], [9.321, 9.699, 4.218], [10.309, 2.95, 5.134], [2.635, 3.841, 0.526], [1.93, 6.984, 9.983], [7.796, 6.183, 8.678], [2.637, 7.248, 7.524], [9.694, 1.484, 7.792], [1.552, 8.171, 2.526], [5.149, 3.112, 10.704], [5.741, 11.139, 6.261], [5.719, 5.697, 2.252], [0.754, 4.339, 9.919], [10.622, 0.749, 1.899], [4.386, 8.978, 6.546], [1.333, 9.887, 6.245], [7.093, 5.403, 4.358], [0.085, 8.185, 4.949], [5.233, 6.806, 8.019], [5.098, 0.391, 0.954], [4.749, 7.908, 2.862], [2.716, 7.194, 4.774], [0.696, 5.757, 0.868], [6.806, 1.226, 9.021], [7.216, 8.862, 7.312], [0.526, 10.891, 9.382], [3.31, 9.953, 4.133], [5.389, 3.086, 4.755], [8.255, 0.402, 5.559], [10.609, 6.903, 8.557], [5.123, 2.838, 2.12], [7.467, 2.116, 0.7], [1.822, 1.196, 11.114]], "Ti": [[8.052, 9.507, 2.97], [6.081, 9.27, 5.982], [1.812, 8.819, 4.145], [9.149, 1.118, 0.875], [3.598, 6.772, 9.007], [6.299, 6.985, 3.598], [2.155, 0.402, 9.45], [6.474, 1.229, 1.917], [3.928, 7.078, 6.122], [3.845, 2.472, 3.714]], "W": [[9.691, 8.023, 11.233], [10.166, 5.319, 7.861], [1.954, 5.287, 10.828], [5.426, 2.305, 9.057], [10.805, 9.864, 5.386], [9.325, 1.803, 6.068]], "Zr": [[6.445, 1.38, 5.091], [3.634, 2.052, 0.559], [6.604, 7.737, 9.192], [4.575, 10.057, 2.565], [10.291, 4.543, 1.409], [4.656, 10.15, 10.624], [5.045, 7.2, 0.894], [6.737, 4.032, 2.991]]}}, "structure_relaxed_by_dft": {"cubic_cell_side_angstrom": 11.242, "positions_angstrom": {"La": [[0.694, 1.825, 3.545], [2.231, 5.742, 2.855], [0.893, 10.184, 1.18], [6.712, 5.111, 6.557], [2.344, 3.576, 6.67], [8.19, 10.73, 8.346], [0.858, 8.796, 8.381], [10.951, 2.238, 9.678], [3.377, 11.043, 6.458], [7.534, 4.563, 10.477]], "O": [[6.21, 9.801, 9.392], [2.857, 3.853, 4.055], [4.085, 0.99, 10.018], [7.509, 2.072, 3.455], [4.015, 5.187, 6.276], [7.715, 7.534, 2.772], [7.79, 11.07, 1.885], [4.474, 7.941, 10.079], [2.839, 1.49, 2.469], [2.663, 1.603, 5.164], [9.489, 6.196, 11.195], [0.702, 10.345, 3.668], [5.756, 7.167, 5.297], [10.065, 9.678, 6.945], [3.311, 6.248, 0.755], [8.032, 2.923, 5.984], [10.5, 0.566, 5.087], [6.626, 6.646, 10.818], [4.23, 2.186, 7.616], [5.71, 9.142, 0.877], [6.232, 3.832, 8.506], [8.519, 8.682, 9.754], [0.219, 4.029, 2.754], [8.485, 4.645, 1.728], [9.283, 8.825, 1.241], [0.33, 4.796, 7.611], [3.142, 4.917, 9.376], [5.35, 0.549, 3.552], [9.211, 5.58, 6.377], [9.887, 2.821, 0.403], [9.334, 4.049, 8.973], [3.057, 10.164, 8.94], [9.253, 0.487, 10.49], [0.054, 8.583, 10.785], [6.487, 9.498, 3.908], [1.718, 1.747, 8.24], [3.206, 9.924, 0.937], [9.237, 9.624, 4.131], [10.919, 2.933, 5.628], [2.607, 3.878, 0.66], [1.904, 6.988, 9.944], [7.854, 6.139, 8.547], [2.612, 7.271, 7.502], [9.775, 1.466, 7.833], [1.657, 8.182, 2.48], [5.116, 3.171, 10.717], [5.743, 10.994, 6.181], [5.803, 5.601, 2.022], [0.441, 4.401, 10.444], [10.582, 0.672, 1.809], [4.389, 8.869, 6.474], [1.281, 9.967, 6.192], [6.989, 5.168, 4.219], [0.06, 8.147, 4.884], [5.195, 6.678, 7.953], [5.113, 0.371, 0.962], [4.742, 7.772, 2.776], [2.662, 7.151, 4.765], [0.77, 6.015, 1.025], [6.669, 1.236, 8.956], [7.197, 8.726, 7.163], [0.549, 10.865, 9.521], [3.351, 9.894, 4.1], [5.263, 2.8, 5.115], [8.233, 0.425, 6.009], [10.417, 7.093, 8.727], [5.107, 2.809, 2.246], [7.39, 2.283, 0.895], [1.803, 1.262, 11.162]], "Ti": [[8.033, 9.366, 2.853], [6.057, 9.154, 5.847], [1.838, 8.797, 4.088], [9.084, 1.125, 0.868], [3.551, 6.686, 8.92], [6.271, 6.795, 3.499], [2.137, 0.49, 9.477], [6.441, 1.148, 1.983], [3.908, 6.969, 6.083], [3.885, 2.397, 3.869]], "W": [[9.639, 7.969, 10.956], [9.946, 5.492, 7.973], [1.94, 5.361, 10.892], [5.309, 2.352, 9.049], [10.769, 9.83, 5.282], [9.53, 1.875, 6.126]], "Zr": [[6.591, 1.316, 5.119], [3.623, 2.103, 0.666], [6.572, 7.737, 9.033], [4.599, 9.975, 2.531], [10.44, 4.586, 1.203], [4.632, 10.136, 10.545], [5.084, 7.176, 0.795], [6.92, 3.94, 2.673]]}}, "run_times": ["melt and quench on the learned potential PET-MAD-S 1.6 (with VASP's single points, to correct its pressure), 6 runs (97 to 103 atoms): 8,661 to 14,558 s each on 4 vCPUs (AMD EPYC).", "r²SCAN+rVV10 relaxation in VASP, 6 runs (97 to 103 atoms): 1,159 to 3,243 s each on 16 vCPUs (AMD EPYC, Intel Xeon).", "r²SCAN response to a field in VASP, 4 runs (97 to 103 atoms): 2,450 to 4,901 s each on 16 vCPUs (AMD EPYC, Intel Xeon).", "r²SCAN+rVV10 force constants in VASP, 4 runs (97 to 103 atoms): 882 to 1,284 s each on 16 vCPUs (AMD EPYC, Intel Xeon).", "r²SCAN+rVV10 elastic constants in VASP, 6 runs (97 to 103 atoms): 1,827 to 2,623 s each on 16 vCPUs (AMD EPYC).", "HSE06 levels in VASP, 4 runs (97 to 103 atoms): 496 to 662 s each on 16 vCPUs (AMD EPYC).", "r²SCAN optical spectrum in VASP, 4 runs (97 to 103 atoms): 903 to 1,698 s each on 16 vCPUs (AMD EPYC, Intel Xeon)."]}